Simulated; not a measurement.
{"fragment": "MoOCl3", "formula": "MoOCl3", "covered_by": "Cl*, 6 in the cell, or 5.3 a nm²", "face": "Mo(110)", "about": "Part of a network of reactions for the thermal atomic layer deposition of Mo on itself. The slab was cut from the crystal at rev-vdW-DF2's lattice (a = 3.149 Å), and is 6.7 Å thick, with its lowest 50% of atoms held. In rev-vdW-DF2's tests of this slab with Cl, CO and an adatom, a finer k-mesh than the energies' moved an energy of adsorption by up to 0.03 eV (1.5%), a wider cell (where the site was the same) by 0.02 eV (0.8%), and more held layers by 0.02 eV (0.9%), where the percentages are of those energies' mean size. ", "method": "Plane-wave PAW DFT in our DFT code. rev-vdW-DF2 made the structures and vibrations, from starts that learned potentials proposed, and r²SCAN+rVV10, optB88-vdW and RPBE are single points on those structures. optB88-vdW is close kin to rev-vdW-DF2, so their agreement shows little. RPBE has no dispersion, so it binds large fragments too weakly, to the slab and to each other. A star marks what is adsorbed. Energies are electronic, with no zero-point energy unless they say so. PET-MAD ran with D3 dispersion. The slab is Mo64, with its lowest 32 atoms held, in a cell of 1.12 nm² by 22.5 Å, with a dipole correction. Its k-mesh is 2×2 shifted for structures and 3×3 for energies, which are extrapolated from a Gaussian smearing of 0.2 eV. Each energy had a search for lower electronic states. rev-vdW-DF2's also tested for a magnet, and the other methods have spin only where it found one. In a bond or a structure the slab's atoms are marked (s) and the layer's (l), and z is from the slab's highest atom under the layer alone. Atoms count as bonded within 1.22 times the sum of their covalent radii plus 0.1 Å, and hollows of different stacking aren't told apart. Wavenumbers are with the slab held still, so by the reduced mass the stretch of a bond to one of its atoms is too low, by up to about half where that atom is much the lighter. The layer is held still too, so the stretch of a heavy atom's bond to one of its light atoms can be several times too low. The layer's copies are spectators, and whatever the equation names is added to them. Every structure has that same count, which stay whole on the slab but are arranged anew, and its energy is taken against the layer alone, as its own search arranged it, which needn't be the lowest way. What is added can squeeze the spectators into the rest of a small cell, which can cost more than on a wide face at this coverage. Only a metal atom that is added, bare or in a complex, may bond to spectators, and not if one of its ligands is their like. Any other bond to one counts as another species, and so as another step. Whether such a layer would form, or last at a process's temperature, isn't tested here.", "the_layer_alone_in_rev-vdW-DF2": {"copies_by_their_bonds": {"Cl to 3 Mo": 6}}, "known_errors": ["Against 9 binding energies of H, O and small molecules on Ru, Rh and Ir, derived from measurements, the mean absolute error was 0.33 eV (29% of the mean size) in rev-vdW-DF2, 0.49 (43%) in r²SCAN+rVV10, 0.33 (29%) in optB88-vdW and 0.29 (25%) in RPBE. In rev-vdW-DF2, all of them were too strong. RPBE's error is mostly that of NH₃ and two alkanes, which it binds too weakly or not at all. In rev-vdW-DF2, 7 differences between them of over 0.2 eV (0.61 on average) were 25% off, and 100% had the right sign. So rev-vdW-DF2 missed our pass mark (0.2 eV and 25%, with differences under 50% off and 85% right in sign). Trends between faces are barely tested. No measured case had a halogen, a precursor or a large ligand, or was on Mo or a compound.", "In all 26 whole reactions that were checked against tabulated enthalpies (of metal halides, carbonyls and RuO₄), all four methods put the way from the gaseous precursor to the film too far uphill, by a mean 1.6 to 1.9 eV a molecule (47% to 57% of the mean size). Their spread doesn't show this error, and how it's shared among the steps is unknown.", "That check is of clean faces. Among spectators only two values were checked, water's binding among O on Ru and CO's barrier to burning among O on Rh (with 0.44 of a layer, against the measured 0.5), and the mean absolute error was 0.18 eV (20% of the mean size) in rev-vdW-DF2, 0.33 (37%) in r²SCAN+rVV10, 0.18 (21%) in optB88-vdW and 0.27 (30%) in RPBE. These are too few for a pass.", "A lower arrangement may exist. A fragment that is no step's reactant has seldom had such a start.", "Of 161 random states and tops on covered faces, a search twice as long from another seed found one lower by over 0.1 eV for 29 (18%), by 1.12 eV at most, and only a higher one for 25. It found one for 1 of the 2 that had none.", "In 14 random cases with no spin in the narrower cells, VASP's r²SCAN+rVV10 gave the saddles' heights over their two ends within 0.008 eV of this program's on average (1.0% of their mean size), and 0.04 eV at worst."], "search": "The learned potential PET-MAD relaxed 56 starts, and then 32 changes to the lowest. The starts brought the free molecule down onto the layer or into a hole in it, or took its poses from the clean face, so a lower form may lie behind a barrier. Some were set aside, as it broke up (7 starts); it bonded to a spectator (3 starts). Another learned potential relaxed the lowest again. DFT relaxed 5 of the proposed structures.", "reaction": "MoOCl3(g) → MoOCl3*", "its_energy_eV": {"covered": {"rev-vdW-DF2": -3.84, "r²SCAN+rVV10": -4.11, "optB88-vdW": -3.79, "RPBE": -1.33, "range": "2.78 eV, 85% of their mean size (0.32 eV without RPBE)", "signs": "agree"}, "clean": {"rev-vdW-DF2": -5.36, "r²SCAN+rVV10": -5.81, "optB88-vdW": -5.28, "RPBE": -3.18}}, "rise_from_the_clean_face_eV": {"rev-vdW-DF2": 1.52, "r²SCAN+rVV10": 1.7, "optB88-vdW": 1.49, "RPBE": 1.85, "range": "0.36 eV, 22% of their mean size (0.21 eV without RPBE)", "signs": "agree"}, "entrance": "PET-MAD pressed the molecule through the layer onto the slab and lifted it off in several ways, and DFT relaxed only the highest point of the lowest one or two, with the height of its centre held and springs that keep its bonds from stretching far, which can raise it. A point whose layer then moved by over 0.8 Å is passed over, so the easiest way in may be lower. It lay 2.6 Å from the slab, and at -0.55 eV against the free molecule in rev-vdW-DF2. So no clear barrier over the gas was seen, but the potential may hide one further in. In rev-vdW-DF2 it takes 1.0 eV/Å to hold it there, so it's on a steep slope, and the top lies elsewhere.", "in_rev-vdW-DF2": {"bonded": "Mo to 4 Mo; Cl to 1 Mo (×3); O to 2 Mo", "bonded_on_the_clean_face": "Mo to 4 Mo; Cl to 3 Mo; Cl to 2 Mo (×2); O to 3 Mo", "bonds_to_the_slab_Å": {"Mo1–Mo(s)": [2.31, 3.06, 3.06, 3.12], "Cl2–Mo(s)": [2.57], "Cl3–Mo(s)": [2.47], "Cl4–Mo(s)": [2.55], "O5–Mo(s)": [2.02, 2.2]}, "own_bonds_Å": {"Mo1–Cl2": 2.48, "Mo1–Cl3": 2.67, "Mo1–Cl4": 2.38, "Mo1–O5": 1.98}, "bader_charge_e": -1.65, "bader_charges_e": {"Mo1": 1.1, "Cl2": -0.57, "Cl3": -0.58, "Cl4": -0.55, "O5": -1.05}, "work_function_eV": {"the_layer_alone": 4.61, "with_it": 4.82}, "wavenumbers_cm-1": "56 63 93 120 146 159 175 180 208 225 241 256 314 410 517", "to_the_nearest_spectators_Å": ["Cl4–Cl(l) 3.23", "Cl4–Cl(l) 3.35", "O5–Cl(l) 3.36"], "structure_Å": "Mo1 0.00 0.00 1.90; Cl2 0.49 -2.37 2.43; Cl3 -2.48 -0.88 2.34; Cl4 -1.05 2.05 2.48; O5 1.88 0.53 1.62; Mo(s) 2.30 -0.54 -0.05; Mo(s) 1.42 1.99 0.05; Mo(s) -0.52 -0.57 -0.28; Mo(s) -1.34 2.03 -0.05; Mo(s) 0.48 -3.03 -0.05; Mo(s) -3.16 -0.54 -0.01; Cl(l) -3.73 3.74 1.85; Cl(l) 1.81 3.70 1.90; Cl(l) 5.17 1.18 1.85"}, "doubts": ["Some of these results are doubtful; see the notes after them."], "notes_on_the_results": {"doubts": ["On PET-MAD 9 of 56 starts of MoOCl3* broke up, so it may split where it reaches the slab, as most of those starts put it in a ready hole in the layer. Its state is only the lowest that stayed whole.", "In rev-vdW-DF2 1 of 5 starts of MoOCl3* on the clean face didn't stay as they were. The lowest of those became MoOCl2* + Cl*, 0.23 eV below the given state, which may be short-lived.", "On PET-MAD 60 of 64 starts of MoOCl3* on the clean face broke up, so it may split as it lands. Its state is only the lowest that stayed whole."]}, "run_times": ["a search for a fragment's layers with the learned potential PET-MAD (80 atoms): 1,005 s on 16 vCPUs (AMD EPYC).", "anneals by molecular dynamics, and relaxations with a learned potential, and not DFT (70 atoms): 75 s on one shared H100.", "relaxations with a learned potential, and not DFT, 2 runs (70 to 75 atoms): 1 to 2 s each on one shared H100.", "rev-vdW-DF2 relaxation of a slab in our DFT code, 10 runs (70 to 75 atoms): 36 to 445 s each on 16 vCPUs (AMD EPYC, Intel Xeon).", "rev-vdW-DF2 single point on a slab in our DFT code, with a search for lower electronic states, 7 runs (70 to 75 atoms): 20 to 1,371 s each on 16 vCPUs (AMD EPYC, Intel Xeon).", "a search for a fragment's poses with the learned potential PET-MAD (69 atoms): 358 s on 16 vCPUs (AMD EPYC).", "a search for a fragment's poses among spectators with the learned potential PET-MAD (75 atoms): 1,053 s on 16 vCPUs (Intel Xeon).", "r²SCAN+rVV10 single point on a slab in our DFT code, with a search for lower electronic states, 4 runs (70 to 75 atoms): 107 to 738 s each on 16 vCPUs (AMD EPYC).", "optB88-vdW single point on a slab in our DFT code, with a search for lower electronic states, 4 runs (70 to 75 atoms): 40 to 756 s each on 16 vCPUs (AMD EPYC, Intel Xeon).", "RPBE single point on a slab in our DFT code, with a search for lower electronic states, 4 runs (70 to 75 atoms): 29 to 430 s each on 16 vCPUs (AMD EPYC).", "rev-vdW-DF2 force constants of an adsorbate by finite differences in our DFT code (75 atoms): 470 s on 16 vCPUs (AMD EPYC).", "rev-vdW-DF2 relaxation with a molecule's height held in our DFT code, with the learned potential PET-MAD choosing the steps, 2 runs (75 atoms): 448 to 793 s each on 16 vCPUs (AMD EPYC, Intel Xeon)."]}